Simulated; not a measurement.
{"formula": "Ba2NbVO6", "space_group": "I4/mmm", "property": "electronic permittivity and Born charges", "method": {"name": "HSE06 perturbation theory, with the ions held, on the structure from r²SCAN+U (U = 1 eV on V), in its magnetic order", "program": "dft", "known_error": "In our tests of HSE06 on 15 magnetic insulators, beside four in which it gave no value or didn't finish, the electronic permittivity was typically 6% from the measured one, and no crystal's mean error was much over 10%, except in two compounds of Eu, whose values were 20 and 51% too high."}, "notes": ["The indices and the reflectance, at normal incidence, hold well below the gap and above the vibrations, and the polarisability is by Clausius and Mossotti's relation. A single permittivity is a mean over directions, and the single index and the reflectance follow from the mean electronic permittivity. The principal indices are listed lowest first, and the birefringence is their spread.", "Tensors have x along a and y in the plane of a and b, and a Born tensor is that of the atom at its site's listed position, with a row for each direction of the field. An element's sites are numbered in the structure's order.", "The structure's stability wasn't tested in HSE06.", "The remaining notes are on the crystal's structure and ground state.", "In our tests on oxides, the gap in r²SCAN with a U missed measured ones by 0.5 eV on average, and was about as often too wide as too narrow.", "r²SCAN+U can choose the wrong magnetic order, or give one to a crystal that really has none."], "caution": "Some of these results are doubtful; see the notes after them.", "structure": {"cell": {"a": 5.687, "c": 8.216}, "sites": [["Ba", "4d", 0, 0.5, 0.25], ["Nb", "2a", 0, 0, 0], ["V", "2b", 0, 0, 0.5], ["O", "4e", 0, 0, 0.2429], ["O", "8h", 0.2498, 0.2498, 0]], "relaxed_in": "r²SCAN+U (U = 1 eV on V)", "starting_structure": "a calculated one from the Materials Project"}, "values": {"electronic_permittivity": 5.08, "refractive_index": 2.25, "principal_refractive_indices": [2.228, 2.266, 2.266], "birefringence": 0.039, "reflectance_below_the_gap": 0.148, "electronic_polarisability_Å3_per_formula_unit": 18.3, "electronic_permittivity_tensor": [[5.14, 0, 0], [0, 5.14, 0], [0, 0, 4.96]], "born_charges_e": [{"site": "Ba", "mean": 2.78, "tensor": [[2.78, 0, 0], [0, 2.78, 0], [0, 0, 2.77]]}, {"site": "Nb", "mean": 7.38, "tensor": [[7.51, 0, 0], [0, 7.51, 0], [0, 0, 7.13]]}, {"site": "V", "mean": 4.4, "tensor": [[4.91, 0, 0], [0, 4.91, 0], [0, 0, 3.37]]}, {"site": "O1", "mean": -2.76, "tensor": [[-1.92, 0, 0], [0, -1.92, 0], [0, 0, -4.44]]}, {"site": "O2", "mean": -2.95, "tensor": [[-3.53, -1.52, 0], [-1.52, -3.53, 0], [0, 0, -1.79]]}]}, "ground_state": {"method": "r²SCAN+U", "program": "dft", "energy_above_hull_meV_per_atom": 0, "magnetic_order": "antiferromagnetic"}, "notes_on_the_results": {"notes": ["Where the gap without exact exchange is narrow or closed, as it is here, HSE06's electronic permittivity can be far off.", "The remaining notes are on the crystal's structure and ground state.", "The lowest calculated mixture of competing phases rests on the fitted energy of V, with which that metal's compounds are usually off by 0.1 eV for each of its atoms, and seldom by over 0.3. Alloys and other metal-rich compounds of V are left out in r²SCAN+U, and one of them might lower the mixture."]}, "run_times": {"this_property": ["HSE06 single point (20 atoms, 36 k-points, spin-polarised): 3.6 min on 16 vCPUs (AMD EPYC).", "HSE06 DFPT permittivity and Born charges with their ground state (20 atoms, 36 k-points, further k-points of its own for the field's response, spin-polarised): 3.4 min on 32 vCPUs (AMD EPYC).", "Together these used 2.8 vCPU-hours."]}}